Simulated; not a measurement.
{"capacitor": "A film of polar (Pca2₁) Hf₀.₅Zr₀.₅O₂ (001), 8 cation planes thick, at the polar bulk's lattice, between N-ended TiN(111) electrodes, with 1/2 F added for each outermost cation at the top face", "model": "It's a periodic stack at 0 K, which starts as one domain with abrupt, coherent interfaces, though the search may move their outermost anions. One slab of the electrode joins the film's top to the next image's bottom, which shorts the capacitor. The cell's area is 79.2 Å², each plane has 6 of the film's cations, and the electrodes are strained onto it. The alloy is one ordered arrangement, with the same composition in every layer, so its gap can differ from a random alloy's. Unless a change is named, the film starts stoichiometric, with each face ending in half of a plane of O, one for each outermost cation. Polarisation is counted from the cubic fluorite's, with every O kept between its two planes of cations.", "method": "Plane-wave PAW DFT in VASP 6.6.1 at 520 eV, with 2 irreducible k-points, Gaussian smearing of 0.15 eV and no spin. For each face the learned potential PET-MAD proposed structures, from a basin-hopping search of the registry and the outermost atoms' places, at one orientation of the electrode. Where it found several low ones, they were ranked by three DFT steps each, in a film of 6 cation planes whose middle was held as in the bulk. The whole stack's atoms and its third cell vector were then relaxed in r²SCAN+rVV10, with PET-MAD proposing the steps. Every other method is a single point on that structure. A barrier is the distance from the Fermi level to the film's band edge, extrapolated to its outermost cations along the straight line of the electrostatic potential at its middle's atoms, whose slope is the field. In a polar (001) fluorite that line is fitted with a tail from each face, which falls to 31% a plane, so its field is the one that the middle would have without the faces' distortions. r²SCAN+rVV10's edges are those of a crystal that repeats the film's middle, on a Γ-centred mesh and without spin–orbit coupling. Each other method's edges are those, moved by its difference from r²SCAN+rVV10 in the bulk. r²SCAN+rVV10, PBEsol, LDA and RPBE, whose gaps are too small, are each self-consistent in the whole stack, as is TASK, whose gap is wider. The values with HSE06's edges keep r²SCAN+rVV10's potential and Fermi level in the stack. The polarisation is the Berry phase of the crystal that repeats the middle, and the displacement field adds the electrons' response to the film's field, by PBEsol's optical permittivity. A layer's offset is null where it lacks a fifth or more of the bulk's anions. A contact is a pair within 1.2 times the sum of its covalent radii, and isn't a bond where anions lie between two metals.", "known_errors": "These ideal interfaces miss our marks against measured ones, which are rough, oxidised and full of defects. Our 52 barriers with HSE06's edges are a mean of 0.6 eV (28%) off, counting three that we couldn't calculate as wholly wrong, and their changes between electrodes 0.47 eV (94%), with 71% of signs right. In GaN the Fermi level always came out too near the valence band, by up to 1.2 eV. In our own tests, HSE06 in the whole stack differed from its edges alone by a mean of 0.15 eV, and by up to 0.7 (25%). An electrode twice as thick moved two stacks' barriers by up to 0.07 eV (3%), and Quantum ESPRESSO matched VASP's PBEsol barriers to a mean of 0.01 eV (under 1%). The barriers' changes on switching also miss our mark. Eight are a mean of 0.7 eV (130%) from measured ones, which is worse than guessing no change. SrRuO₃'s screening length on BaTiO₃ is 2.1 and 3.4 times two measured ones. An electrode twice as thick moved two stacks' changes by 0.05 eV (14 and 10%). The four built-in voltages that we checked against measurements were a mean of 1.3 V (about 190%) off, and two had the wrong sign. These energies have no measured values to be checked against. Faces of nearly the same energy can have very different barriers, and the search can miss a lower one. Between HfO₂, Hf₀.₅Zr₀.₅O₂ and ZrO₂ on one electrode, beyond the usual shift between those films, 30% of the barriers differed by over 0.25 eV (14% of their mean), and the worst by 2.5 eV, which can reverse the change on switching. So such a difference may come from the face that was found, and not from the film or electrode.", "numerical_checks": {"polarised_upwards": "The relaxation took 5 DFT points, and left a largest force of 0.027 eV/Å. With the faces' tails fitted, r²SCAN+rVV10's voltage across the film, as the top's barrier less the bottom's, is -0.23 V, where a plain line gives -0.36. A single point with spin ended with no moment over 0.05 µB. A finer k-mesh moves PBEsol's barriers by up to 0.017 eV (0.4% of its gap), and the voltage across the film from -0.224 to -0.227 V (by 1%).", "polarised_downwards": "The relaxation took 6 DFT points, and left a largest force of 0.020 eV/Å. With the faces' tails fitted, r²SCAN+rVV10's voltage across the film, as the top's barrier less the bottom's, is -0.72 V, where a plain line gives -0.28. A single point with spin ended with no moment over 0.05 µB. A finer k-mesh moves PBEsol's barriers by up to 0.019 eV (0.5% of its gap), and the voltage across the film from -0.726 to -0.715 V (by 2%)."}, "doubts": ["Some of these results are doubtful; see the notes after them."], "the_film's_bulk": {"lattice": "stress-free", "atoms_in_its_cell": 12, "that_cell's_r²SCAN+rVV10_edges_A": [5.245, 5.035, 5.057], "angles_deg": [90.0, 90.0, 90.0], "gaps_eV": {"r²SCAN+rVV10": 4.59, "PBEsol": 4.03, "LDA": 3.97, "RPBE": 4.14, "TASK": 5.33, "HSE06": 5.75}, "the_polar_phase's_r²SCAN+rVV10_polarisation_across_the_film_uC_per_cm2": 54.7, "its_PBEsol_optical_permittivity": 5.22}, "the_electrodes": {"crystal": "rock-salt TiN", "face": "N-ended TiN(111)", "r²SCAN+rVV10_bulk_a_b_c_A": [4.222, 4.222, 4.222], "principal_strains_to_fit_the_film_percent": [1.4, 1.2], "atomic_planes": 11, "atoms_in_its_first_plane": {"N": 10}}, "on_switching": {"about": "Each polarity has its own lowest interfaces, so these include any change in their bonding or registry, which a real electrode may not follow. The effective screening length is ε₀ times the barrier's change over the displacement field's, and is negative where that bonding outweighs the imperfect screening.", "the_bottom_electrode": {"electron_barrier_with_the_polarisation_pointing_away_less_towards_it_eV": {"r²SCAN+rVV10": -2.47, "PBEsol": -2.31, "LDA": -2.29, "RPBE": -2.36, "TASK": -2.68, "the_methods_agree_in_sign": "yes", "PBEsol_on_a_finer_k-mesh": -2.3}, "r²SCAN+rVV10_effective_screening_length_A": -0.19}, "the_top_electrode": {"electron_barrier_with_the_polarisation_pointing_away_less_towards_it_eV": {"r²SCAN+rVV10": 1.98, "PBEsol": 1.81, "LDA": 1.8, "RPBE": 1.86, "TASK": 2.18, "the_methods_agree_in_sign": "yes", "PBEsol_on_a_finer_k-mesh": 1.81}, "r²SCAN+rVV10_effective_screening_length_A": 0.152}, "built-in_voltage_as_the_top's_electron_barrier_less_the_bottom's_interpolated_to_no_displacement_field_V": {"r²SCAN+rVV10": -0.45, "PBEsol": -0.45, "LDA": -0.45, "RPBE": -0.46, "TASK": -0.48, "the_methods_agree_in_sign": "yes"}, "mean_of_the_two_electron_barriers_upwards_less_downwards_eV": {"r²SCAN+rVV10": -2.22, "PBEsol": -2.06, "LDA": -2.05, "RPBE": -2.11, "TASK": -2.43, "the_methods_agree_in_sign": "yes"}, "energy_polarised_upwards_less_downwards_J_per_m2": {"r²SCAN+rVV10": 0.56, "PBEsol": 0.46, "LDA": 0.66, "RPBE": -0.01, "the_methods_agree_in_sign": "too close to tell", "PBEsol_on_a_finer_k-mesh": 0.46}, "r²SCAN+rVV10_voltage_on_the_top_electrode_that_would_make_both_equally_stable_to_first_order_V": -0.49}, "what_the_change_does": {"about": "These are against the same capacitor with no change. The changed face was searched afresh, so they include any change in its reconstruction or registry, which can outweigh a small change's own effect. The F comes from F₂ at 0 K, with no zero-point energy or correction of the molecule's binding.", "without_the_change": "It stays polar, with 126% of the bulk's polarisation across its middle.", "polarised_upwards": {"outcome": "It stays polar, with 96% of the bulk's polarisation across its middle.", "shift_of_the_top's_electron_barrier_eV": {"r²SCAN+rVV10": -2.62, "PBEsol": -2.47, "LDA": -2.47, "RPBE": -2.53, "TASK": -2.82, "the_methods_agree_in_sign": "yes"}, "energy_of_the_change_eV_for_each_atom_added": {"r²SCAN+rVV10": -3.05, "PBEsol": -2.6, "LDA": -2.46, "RPBE": -3.71, "the_methods_agree_in_sign": "yes", "PBEsol_on_a_finer_k-mesh": -2.62}}, "polarised_downwards": {"outcome": "It stays polar, with 112% of the bulk's polarisation across its middle.", "shift_of_the_top's_electron_barrier_eV": {"r²SCAN+rVV10": 0.87, "PBEsol": 0.77, "LDA": 0.77, "RPBE": 0.8, "TASK": 0.95, "the_methods_agree_in_sign": "yes"}, "energy_of_the_change_eV_for_each_atom_added": {"r²SCAN+rVV10": -3.98, "PBEsol": -3.37, "LDA": -3.55, "RPBE": -3.69, "the_methods_agree_in_sign": "yes", "PBEsol_on_a_finer_k-mesh": -3.38}}}, "polarised_upwards": {"outcome": "It stays polar, with 96% of the bulk's polarisation across its middle.", "between_the_outermost_cation_planes_A": 17.64, "barriers_at_the_bottom_and_top_eV": {"HSE06's edges on r²SCAN+rVV10's line-up": {"for_electrons": [2.29, 2.06], "for_holes": [3.47, 3.7]}, "r²SCAN+rVV10": {"for_electrons": [1.87, 1.64], "for_holes": [2.74, 2.97]}, "PBEsol": {"for_electrons": [1.6, 1.38], "for_holes": [2.43, 2.66]}, "LDA": {"for_electrons": [1.57, 1.34], "for_holes": [2.41, 2.64]}, "RPBE": {"for_electrons": [1.63, 1.39], "for_holes": [2.52, 2.76]}, "TASK": {"for_electrons": [2.21, 1.95], "for_holes": [3.12, 3.38]}, "PBEsol_on_a_finer_k-mesh": {"for_electrons": [1.59, 1.36], "for_holes": [2.45, 2.67]}}, "upward_field_in_the_film_MV_per_cm": {"r²SCAN+rVV10": -1.3, "PBEsol": -1.3, "LDA": -1.3, "RPBE": -1.3, "TASK": -1.5}, "r²SCAN+rVV10_in_the_middle": {"upward_polarisation_of_its_structure_at_no_field_uC_per_cm2": 52.6, "upward_displacement_field_uC_per_cm2": 52.0, "strain_across_the_film_percent": 0.0}, "r²SCAN+rVV10_cation_planes_from_the_bottom": {"height_A": [0.0, 2.53, 5.07, 7.6, 10.13, 12.65, 15.17, 17.64], "cations'_offset_above_their_layer's_anions_A": [null, 0.27, 0.28, 0.28, 0.28, 0.29, 0.3, null], "that_offset_in_the_bulk_A": [0.29, 0.29, 0.29, 0.29, 0.29, 0.29, 0.29, 0.29], "states_at_the_Fermi_level_per_eV_and_cation": [0.00032, 2.1e-05, 1.4e-06, 1.2e-07, 1.5e-07, 2.3e-06, 3.1e-05, 0.0005], "cations'_mean_Bader_charge_e": [2.62, 2.67, 2.67, 2.67, 2.67, 2.67, 2.67, 2.66]}, "r²SCAN+rVV10_interfaces": {"bottom": {"outermost_cations_to_the_electrode's_first_plane_A": 3.58, "that_plane's_buckling_A": 0.23, "outermost_non-metals'_heights_beyond_those_cations_A": {"O": [1.13, 1.17, 1.21, 1.25, 1.25, 1.28]}, "contacts_from_the_film_to_the_electrode": [{"pair": "O–Ti", "per_nm2": 8.8, "shortest_and_mean_A": [1.96, 2.13]}, {"pair": "Hf–Ti", "per_nm2": 5.0, "shortest_and_mean_A": [3.15, 3.51]}, {"pair": "Zr–Ti", "per_nm2": 5.0, "shortest_and_mean_A": [3.28, 3.63]}], "Bader_charge_of_the_electrode's_nearer_half_e_per_nm2": 2.01, "outermost_non-metals'_mean_Bader_charges_e": {"O": -1.29}, "search": "PET-MAD relaxed 192 structures, and DFT tried 4. In J/m² over the chosen one they had 0.00, 0.02, 0.00, 0.10 in r²SCAN+rVV10, roughly, and 0.00, 0.04, 0.07, 0.11 on PET-MAD."}, "top": {"outermost_cations_to_the_electrode's_first_plane_A": 3.43, "that_plane's_buckling_A": 0.21, "outermost_non-metals'_heights_beyond_those_cations_A": {"F": [0.6, 0.8, 1.12], "O": [0.02, 0.39, 0.49, 0.66, 1.11, 1.16]}, "contacts_from_the_film_to_the_electrode": [{"pair": "O–Ti", "per_nm2": 2.5, "shortest_and_mean_A": [1.85, 1.87]}, {"pair": "Hf–Ti", "per_nm2": 2.5, "shortest_and_mean_A": [3.43, 3.45]}, {"pair": "Zr–Ti", "per_nm2": 2.5, "shortest_and_mean_A": [3.48, 3.51]}], "Bader_charge_of_the_electrode's_nearer_half_e_per_nm2": 0.12, "outermost_non-metals'_mean_Bader_charges_e": {"F": -0.77, "O": -1.26}, "search": "PET-MAD relaxed 192 structures, and DFT tried 4. In J/m² over the chosen one they had 0.00, 0.10, 0.28, 0.10 in r²SCAN+rVV10, roughly, and 0.00, 0.05, 0.05, 0.10 on PET-MAD."}}, "r²SCAN+rVV10_structure": {"formula": "O96Hf24Zr24F3N60Ti50", "cell_A": [[5.245, 0.0, 0.0], [0.005, 15.105, 0.0], [0.96, -0.466, 36.383]], "only_these_atoms_are_printed": "those from 0.7 Å inside the outermost cations' planes to 3.7 Å outside", "atoms_x_y_z_A": "N 2.90 10.13 -3.70; N 2.99 3.98 -3.68; N 0.29 8.57 -3.62; N 2.91 7.02 -3.61; N 0.36 2.38 -3.59; N 2.98 13.14 -3.58; N 0.34 14.55 -3.54; N 0.32 5.52 -3.49; N 0.35 11.56 -3.48; N 3.00 1.05 -3.47; Ti 4.79 3.90 -2.86; Ti 2.14 14.60 -2.81; Ti 4.69 13.03 -2.70; O 3.50 14.38 -1.28; O 3.88 11.83 -1.25; O 0.93 13.81 -1.25; O 1.05 3.89 -1.21; O 3.80 3.91 -1.17; O 3.50 8.93 -1.13; Hf 4.58 10.32 -0.13; Zr 2.45 12.82 -0.08; Zr 2.44 2.88 -0.05; Hf 5.00 15.04 0.04; Hf 5.15 4.89 0.10; Zr 2.59 7.75 0.11; O 0.72 6.72 0.52; O 0.69 1.66 0.61; O 0.71 11.70 0.67; O 3.32 1.09 0.68; Zr 2.77 15.10 17.57; Hf 0.22 7.52 17.58; Hf 5.20 2.54 17.65; Hf 0.38 12.62 17.65; O 4.73 5.73 17.66; Zr 2.85 5.09 17.69; Zr 2.88 9.98 17.72; O 2.07 6.91 18.04; O 4.46 0.79 18.13; F 1.80 1.75 18.25; O 1.46 11.13 18.31; F 4.06 11.61 18.44; O 1.43 14.00 18.75; F 4.44 8.89 18.77; O 3.79 3.52 18.80; Ti 1.30 14.13 20.63; Ti 3.88 3.55 20.65; N 2.96 5.17 20.94; N 0.49 3.54 20.96; N 0.38 12.57 21.04; N 3.12 14.14 21.06; N 0.39 6.58 21.07; N 0.37 0.60 21.09; N 2.99 1.97 21.12; N 3.04 8.11 21.12; N 3.04 11.12 21.14; N 0.44 9.61 21.14"}}, "polarised_downwards": {"outcome": "It stays polar, with 112% of the bulk's polarisation across its middle.", "between_the_outermost_cation_planes_A": 17.4, "barriers_at_the_bottom_and_top_eV": {"HSE06's edges on r²SCAN+rVV10's line-up": {"for_electrons": [4.76, 4.04], "for_holes": [1.03, 1.75]}, "r²SCAN+rVV10": {"for_electrons": [4.34, 3.62], "for_holes": [0.29, 1.01]}, "PBEsol": {"for_electrons": [3.91, 3.19], "for_holes": [0.15, 0.88]}, "LDA": {"for_electrons": [3.87, 3.15], "for_holes": [0.14, 0.86]}, "RPBE": {"for_electrons": [3.99, 3.26], "for_holes": [0.19, 0.92]}, "TASK": {"for_electrons": [4.89, 4.13], "for_holes": [0.47, 1.23]}, "PBEsol_on_a_finer_k-mesh": {"for_electrons": [3.89, 3.18], "for_holes": [0.17, 0.88]}}, "upward_field_in_the_film_MV_per_cm": {"r²SCAN+rVV10": -4.2, "PBEsol": -4.2, "LDA": -4.1, "RPBE": -4.2, "TASK": -4.4}, "r²SCAN+rVV10_in_the_middle": {"upward_polarisation_of_its_structure_at_no_field_uC_per_cm2": -61.2, "upward_displacement_field_uC_per_cm2": -63.1, "strain_across_the_film_percent": -0.5}, "r²SCAN+rVV10_cation_planes_from_the_bottom": {"height_A": [0.0, 2.32, 4.79, 7.3, 9.82, 12.34, 14.88, 17.4], "cations'_offset_above_their_layer's_anions_A": [null, -0.36, -0.34, -0.33, -0.32, -0.32, -0.31, null], "that_offset_in_the_bulk_A": [-0.29, -0.29, -0.29, -0.29, -0.29, -0.29, -0.29, -0.29], "states_at_the_Fermi_level_per_eV_and_cation": [0.0023, 0.00025, 2.8e-05, 4.2e-06, 6.8e-07, 1.2e-06, 1.1e-05, 7.7e-05], "nearest_phase_of_each_pair_of_neighbouring_layers": ["polar downwards, but distorted", "polar downwards", "polar downwards", "polar downwards", "polar downwards", "polar downwards", "polar downwards"], "cations'_mean_Bader_charge_e": [2.6, 2.67, 2.67, 2.67, 2.67, 2.67, 2.67, 2.66]}, "r²SCAN+rVV10_interfaces": {"bottom": {"outermost_cations_to_the_electrode's_first_plane_A": 2.2, "that_plane's_buckling_A": 0.15, "outermost_non-metals'_heights_beyond_those_cations_A": {"O": [-0.08, -0.06, -0.05, -0.02, 0.01, 0.59]}, "contacts_from_the_film_to_the_electrode": [{"pair": "O–Ti", "per_nm2": 1.3, "shortest_and_mean_A": [1.95, 1.95]}, {"pair": "Hf–N", "per_nm2": 5.0, "shortest_and_mean_A": [2.3, 2.52]}, {"pair": "Zr–N", "per_nm2": 7.6, "shortest_and_mean_A": [2.32, 2.64]}, {"pair": "Zr–Ti", "per_nm2": 10.1, "shortest_and_mean_A": [3.12, 3.48]}, {"pair": "Hf–Ti", "per_nm2": 11.4, "shortest_and_mean_A": [3.27, 3.57]}], "the_film_is_reconstructed_here": "Its atoms under the outermost cations lie up to 0.6 Å from the bulk's sites.", "Bader_charge_of_the_electrode's_nearer_half_e_per_nm2": -2.87, "outermost_non-metals'_mean_Bader_charges_e": {"O": -1.26}, "search": "PET-MAD relaxed 192 structures, and DFT tried 4. In J/m² over the chosen one they had 0.00, 0.02, 0.03, 0.18 in r²SCAN+rVV10, roughly, and 0.00, 0.01, 0.03, 0.10 on PET-MAD."}, "top": {"outermost_cations_to_the_electrode's_first_plane_A": 4.05, "that_plane's_buckling_A": 0.38, "outermost_non-metals'_heights_beyond_those_cations_A": {"F": [1.18, 1.26, 1.36], "O": [1.17, 1.3, 1.62, 1.63, 1.66, 1.68]}, "contacts_from_the_film_to_the_electrode": [{"pair": "O–Ti", "per_nm2": 8.8, "shortest_and_mean_A": [1.75, 1.9]}, {"pair": "Hf–Ti", "per_nm2": 3.8, "shortest_and_mean_A": [3.19, 3.47]}, {"pair": "Zr–Ti", "per_nm2": 5.0, "shortest_and_mean_A": [3.55, 3.67]}], "Bader_charge_of_the_electrode's_nearer_half_e_per_nm2": 4.23, "outermost_non-metals'_mean_Bader_charges_e": {"F": -0.79, "O": -1.21}, "search": "PET-MAD relaxed 192 structures, and DFT tried 4. In J/m² over the chosen one they had 0.00, 0.16, 0.21, 0.29 in r²SCAN+rVV10, roughly, and 0.00, 0.05, 0.08, 0.12 on PET-MAD."}}, "r²SCAN+rVV10_structure": {"formula": "O96Hf24Zr24F3N60Ti50", "cell_A": [[5.245, 0.0, 0.0], [0.005, 15.105, 0.0], [1.677, 4.317, 35.596]], "only_these_atoms_are_printed": "those from 0.7 Å inside the outermost cations' planes to 3.7 Å outside", "atoms_x_y_z_A": "Ti 3.70 5.75 -3.14; Ti 3.60 2.71 -3.13; Ti 1.05 1.19 -3.11; Ti 1.11 7.25 -3.10; Ti 1.03 10.26 -3.09; Ti 3.68 11.76 -3.09; Ti 1.13 13.26 -3.07; Ti 3.76 14.80 -3.06; Ti 3.71 8.76 -3.06; Ti 0.97 4.26 -2.53; N 1.96 8.81 -2.26; N 1.89 2.60 -2.26; N 4.31 4.23 -2.25; N 2.02 14.79 -2.23; N 4.63 13.24 -2.22; N 4.49 10.28 -2.21; N 4.65 7.26 -2.17; N 1.92 11.72 -2.16; N 4.55 1.21 -2.12; N 2.02 5.85 -2.11; O 0.79 4.19 -0.59; Zr 2.50 10.04 -0.09; Hf 5.10 2.46 -0.04; O 3.24 3.13 -0.01; Zr 2.61 5.01 0.02; O 0.60 9.42 0.02; Zr 2.48 15.07 0.03; Hf 5.09 12.68 0.04; Hf 5.13 7.61 0.05; O 3.17 13.24 0.05; O 0.56 14.50 0.06; O 3.21 8.19 0.08; O 4.59 3.57 16.71; O 1.91 4.15 16.76; O 1.99 14.18 16.90; Hf 0.27 0.03 17.36; Zr 2.90 12.40 17.36; Zr 2.88 2.54 17.37; Hf 0.28 10.15 17.38; Hf 0.29 5.38 17.38; Zr 2.76 7.52 17.54; O 1.65 6.22 18.57; F 4.45 11.58 18.58; F 1.52 1.35 18.66; O 1.82 11.28 18.70; F 4.30 6.40 18.76; O 3.31 8.98 19.01; O 0.69 8.94 19.03; O 4.61 14.54 19.06; O 4.01 2.54 19.08; Ti 1.96 9.99 20.09; Ti 4.60 8.55 20.40; Ti 4.40 2.51 20.79; Ti 4.47 14.42 20.81"}}, "notes_on_the_results": {"doubts": ["With the film polarised upwards, the bottom electrode's plane 2, counted from the film, rearranged, with atoms 0.7 Å (rms) from its crystal's sites.", "With the film polarised upwards, the top electrode's plane 2, counted from the film, rearranged, with atoms 0.5 Å (rms) from its crystal's sites.", "With the film polarised downwards, the top electrode's plane 2, counted from the film, rearranged, with atoms 0.8 Å (rms) from its crystal's sites.", "In the capacitor that it's compared with, the bottom electrode's plane 2, counted from the film, rearranged, with atoms 0.8 Å (rms) from its crystal's sites."]}, "run_times": ["r²SCAN+rVV10 relaxation of the film's bulk crystal in VASP (12 atoms): 974 s on 32 vCPUs (AMD EPYC).", "r²SCAN+rVV10, PBEsol, LDA, RPBE, TASK band edges of the film's bulk crystal in VASP (12 atoms): 110 s on 32 vCPUs (AMD EPYC).", "HSE06 band edges of the film's bulk crystal in VASP (12 atoms): 2,856 s on 32 vCPUs (AMD EPYC).", "r²SCAN+rVV10 Berry phases and PBEsol optical permittivity of the film's bulk crystal in VASP (12 atoms): 1,084 s on 32 vCPUs (AMD EPYC).", "r²SCAN+rVV10 relaxation of an electrode's bulk crystal in VASP (8 atoms): 752 s on 16 vCPUs (AMD EPYC).", "r²SCAN+rVV10 relaxation and single points of a molecule in VASP (2 atoms): 257 s on 16 vCPUs (AMD EPYC).", "search for an interface's structure with the learned potential PET-MAD, 4 runs (182 to 185 atoms): 862 to 1,473 s each on 32 vCPUs (AMD EPYC, Intel Xeon).", "first relaxation of a capacitor with the learned potential PET-MAD, 18 runs (218 to 257 atoms): 18 to 34 s each on 8 vCPUs (AMD EPYC, Intel Xeon).", "r²SCAN+rVV10 relaxation of a capacitor in VASP, with steps from PET-MAD, 19 runs (218 to 257 atoms): 4,741 to 20,633 s each on 32 vCPUs (AMD EPYC, Intel Xeon).", "r²SCAN+rVV10 single point of a capacitor in VASP, with Bader charges by critic2, 3 runs (254 to 257 atoms): 2,902 to 4,122 s each on 32 vCPUs (AMD EPYC, Intel Xeon).", "PBEsol, LDA, RPBE single points of a capacitor in VASP, 3 runs (254 to 257 atoms): 4,487 to 5,256 s each on 32 vCPUs (AMD EPYC, Intel Xeon).", "PBEsol single point of a capacitor in VASP, 3 runs (254 to 257 atoms): 4,053 to 5,125 s each on 32 vCPUs (AMD EPYC, Intel Xeon).", "r²SCAN+rVV10 single point of a capacitor with spin in VASP, 3 runs (254 to 257 atoms): 6,333 to 17,125 s each on 32 vCPUs (AMD EPYC).", "TASK single point of a capacitor in VASP, 3 runs (254 to 257 atoms): 2,691 to 5,377 s each on 32 vCPUs (AMD EPYC, Intel Xeon).", "r²SCAN+rVV10 band edges and Berry phase of a crystal that repeats the film's middle in VASP, 3 runs (12 atoms): 78 to 156 s each on 32 vCPUs (AMD EPYC)."]}